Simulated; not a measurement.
{"formula": "Y3AlTe6", "space_group": "Cmc2_1", "property": "band gap", "method": {"name": "HSE06, without phonons or spin–orbit coupling, but for the values that name the coupling", "program": "dft", "known_error": "In our tests on 150 semiconductors to which it gave 1 to 4 eV, HSE06 missed the measured gap by 0.3 eV on average, and was up to about 1 eV too narrow in ionic ones."}, "notes": ["The change that spin–orbit coupling makes to the gap is from HSE06 made self-consistent with it.", "HSE06's band edges weren't searched for again with the coupling, so its gap with that may really be narrower.", "In our tests on 16 gaps under 4 eV, HSE06 with the coupling was 0.2 eV narrower than measured on average, and it can be 1 eV narrower in an ionic crystal.", "Coordinates of k are in the reciprocal axes of the conventional cell."], "caution": "The crystal's structure or ground state is in some doubt; see the notes after the results.", "values": {"band_gap_eV": 1.69, "gap_type": "direct", "valence_top_at": "zone-boundary point k = (0, 1, 0)", "conduction_bottom_at": "zone-boundary point k = (0, 1, 0)", "least_direct_gap_eV": 1.69, "band_gap_with_spin_orbit_eV": 1.53, "gap_type_with_spin_orbit": "indirect", "least_direct_gap_with_spin_orbit_eV": 1.58}, "structure": {"cell": {"a": 12.063, "b": 14.838, "c": 7.194}, "sites": [["Y", "4a", 0, 0.0947, 0], ["Y", "8b", 0.1806, 0.4031, 0.1102], ["Al", "4a", 0, 0.2943, 0.6467], ["Te", "4a", 0, 0.2791, 0.2856], ["Te", "4a", 0, 0.4589, 0.791], ["Te", "8b", 0.164, 0.0387, 0.3029], ["Te", "8b", 0.1698, 0.2303, 0.8287]], "relaxed_in": "r²SCAN+rVV10", "starting_structure": "a calculated one from the Alexandria database"}, "ground_state": {"method": "r²SCAN+rVV10", "program": "dft", "energy_above_hull_meV_per_atom": 42, "band_gap_eV": 1.33, "band_gap_with_spin_orbit_eV": 1.18, "magnetic_order": "none"}, "notes_on_the_results": {"notes": ["The remaining notes are on the crystal's structure and ground state.", "The ground state's band edges weren't searched for again with spin–orbit coupling, so its gap with that may be too wide."]}, "run_times": {"this_property": ["HSE06 single point with band energies (20 atoms, 36 k-points, bands at 6 k-points): 85 s on 32 vCPUs (AMD EPYC).", "HSE06 single point (20 atoms, 8 k-points): 21 s on 16 vCPUs (AMD EPYC).", "HSE06+SOC single point (20 atoms, 8 k-points): 2.0 min on 32 vCPUs (AMD EPYC).", "Together these used 1.9 vCPU-hours."]}}